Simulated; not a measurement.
{"formula": "Cs2Hg3S4", "space_group": "Ibam", "property": "the gap in a hybrid made for molecules, with unscreened exchange at long range", "method": {"name": "a long-range corrected hybrid, starting from the crystal as relaxed in r²SCAN+rVV10", "program": "dft", "settings": {"hybrid": "CAM-B3LYP"}, "run_in": "CAM-B3LYP", "as_run": ["The DFT code calculated the crystal as relaxed in r²SCAN+rVV10, with no atom moved, in CAM-B3LYP, which has 19% exact exchange at short range and 65% at long range, with parameters fitted to molecules."], "in_general": "CAM-B3LYP (Yanai et al., 2004) and LC-ωPBE (Vydrov and Scuseria, 2006) lack a crystal's screening. Spin–orbit coupling and zero-point motion are left out. Allowing for those, in our tests CAM-B3LYP's gaps were 1 to 3 eV too wide in semiconductors and main-group oxides, and LC-ωPBE's 4 to 5, reaching 5 and 7 with partly filled d shells. CAM-B3LYP was within about 1 eV in alkali halides and alkaline-earth fluorides. The DFT code gives the levels and the moments. Our own scripts find the band edges, taking levels between the k-mesh's points from a like hybrid of shorter range."}, "notes": ["The DFT code calculated the crystal as relaxed in r²SCAN+rVV10, with no atom moved, in CAM-B3LYP, which has 19% exact exchange at short range and 65% at long range, with parameters fitted to molecules."], "values": {"band_gap_by_CAM-B3LYP_in_eV": 5.64}, "structure": {"cell": {"a": 6.252, "b": 11.627, "c": 14.379}, "sites": [["Cs", "8j", 0.2407, 0.3799, 0], ["Hg", "4a", 0, 0, 0.25], ["Hg", "8g", 0, 0.3431, 0.25], ["S", "16k", 0.2215, 0.1326, 0.1414]], "relaxed_in": "r²SCAN+rVV10", "starting_structure": "a measured one from the Crystallography Open Database"}, "notes_on_the_results": {"notes": ["Band gap (CAM-B3LYP): 5.64 eV, direct, at Γ. The valence bands are as high at a point near k = (0.2, 0, 0), to within 0.01 eV. r²SCAN+rVV10's own gap is 2.26 eV, and direct. Here k is in the reciprocal axes of the conventional cell."]}, "run_times": {"this_calculation": ["CAM-B3LYP single point (18 atoms, 24 k-points): 41 s on 32 vCPUs (AMD EPYC).", "The DFT code, double-range-separated hybrid single point with band energies (18 atoms, 24 k-points, bands at 3 k-points): 1.9 min on 32 vCPUs (AMD EPYC).", "Together these used 82 vCPU-minutes."]}}